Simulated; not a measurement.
{"formula": "CsK2Au3P2", "space_group": "R-3m", "property": "Bader charges", "method": {"name": "r²SCAN+rVV10, with Bader's analysis of the density", "program": "our DFT code", "known_error": "In our tests on over 100 crystals, our DFT code's and VASP's mean charges of an element differed by 0.01 e in the median, and by about 0.3 e at most, in perchlorates, where our DFT code's match a calculation with all the electrons."}, "notes": ["A Bader charge is not an oxidation state: in a salt it's usually smaller, and in an alloy it also counts how the atoms share the space.", "Our own script averages the atoms' charges, and gives any maximum of the density on a bond between two like atoms of a non-metal or metalloid to those atoms.", "The values leave out spin–orbit coupling.", "The remaining notes are on the crystal's structure and ground state.", "The gap in r²SCAN+rVV10 is typically 20 to 30% too narrow, by our tests.", "With spin–orbit coupling a gap in r²SCAN+rVV10 is usually too narrow, so it needn't be nearer the real one than the gap without."], "structure": {"cell": {"a": 6.13, "c": 20.006}, "sites": [["Cs", "3a", 0, 0, 0], ["K", "6c", 0, 0, 0.4127], ["Au", "9d", 0.5, 0, 0.5], ["P", "6c", 0, 0, 0.2481]], "relaxed_in": "r²SCAN+rVV10", "starting_structure": "a calculated one from the Open Quantum Materials Database"}, "values": {"mean_charges_e": {"Cs": 0.75, "K": 0.79, "Au": -0.36, "P": -0.63}, "mean_basin_volumes_Å3": {"Cs": 36.5, "K": 20.9, "Au": 26.5, "P": 29.6}}, "ground_state": {"method": "r²SCAN+rVV10", "program": "our DFT code", "energy_above_hull_meV_per_atom": 0, "magnetic_order": "none"}, "run_times": {"this_property": ["Our DFT code, r²SCAN+rVV10 single point with Bader charges (8 atoms, 196 k-points): 25 s on 4 vCPUs (Intel Xeon)."]}}